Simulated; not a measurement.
{"formula": "CoAl2Si2", "space_group": "C2/m", "property": "surface energy and work function", "of": {"face": "(0 1 0)", "termination": "CoAl2Si2, with CoAl2Si2 at 1.84 Å beneath it as cut"}, "method": {"name": "r²SCAN on a slab", "program": "dft", "known_error": "In our r²SCAN tests, work functions were 0.2 eV too low on average and up to 0.7 (37 faces of 16 crystals), and five elements' mean surface energies within 21% of measurement; compounds' are untested."}, "notes": ["The slab has no spin, so any moment that Co would take up at the face is left out.", "The surface stress is rough: in our test on one face of a metal, it went from 0.8 to 1.9 N/m with the mesh and the thickness.", "The slab is bare and stoichiometric. A learned potential (PET-OMat) chose its cut and starting positions, from which r²SCAN relaxed it. A reconstruction may have been missed, and no other thickness was tried.", "The remaining notes are on the crystal's structure and ground state.", "r²SCAN puts the magnetic metals Cr, Fe and Co too low in energy beside many of their compounds, so one that has been made can seem unstable, most of all where that element is among its competing phases."], "values": {"surface_energy_J_per_m2": 1.33, "work_function_eV": 4.77, "tensile_surface_stress_averaged_over_directions_N_per_m": 2.7, "outer_atoms_move_out_from_slab_middle_A": {"Co": -0.12, "Al": 0.05, "Si": {"least": -0.04, "greatest": 0.18}}}, "structure": {"cell": {"a": 8.423, "b": 3.675, "c": 9.063, "beta": 96.22}, "sites": [["Co", "4i", 0.1916, 0, 0.3148], ["Al", "4i", 0.0963, 0, 0.6924], ["Al", "4i", 0.4111, 0, 0.8432], ["Si", "4i", 0.2944, 0, 0.0931], ["Si", "4i", 0.3617, 0, 0.5362]], "relaxed_in": "r²SCAN", "starting_structure": "a calculated one from the Alexandria database", "slab": {"atoms": 60, "thickness_A": 11.0, "surface_cell": {"a": 8.42, "b": 9.06, "gamma": 96.2}}}, "ground_state": {"method": "r²SCAN", "program": "dft", "energy_above_hull_meV_per_atom": 75, "magnetic_order": "none"}, "notes_on_the_results": {"notes": ["The cut breaks 15.8 Al–Si (2.63 to 2.82 Å), 10.5 Co–Al (2.43 to 2.57 Å), 5.3 Al–Al (2.85 Å), 5.3 Co–Si (2.35 Å) and 5.3 Si–Si (2.55 to 2.66 Å) bonds per nm², besides 5.3 Al–Si (2.95 Å) contacts, for the two new faces together."]}, "run_times": {"this_property": ["The learned potential PET-OMat, first guess at the structure, which DFT may not use (10 atoms): 12 s on 4 vCPUs (AMD EPYC).", "The learned potential PET-OMat, screening and relaxations of candidate slabs, 3 runs (at most 112 atoms): from 33 s (1 face) to 3.2 min (14 faces) on 16 vCPUs, summing to 5.3 min.", "r²SCAN relaxation in a fixed cell, 3 runs (cell with vacuum): from 15 s (20 atoms, 100 k-points, 5 steps) to 59 s (60 atoms, 20 k-points, 6 steps) on 16 vCPUs, summing to 1.9 min.", "r²SCAN single point, 2 runs: 40 s (10 atoms, 1,800 k-points) and 85 s (20 atoms, 225 k-points, cell with vacuum) on 4 vCPUs (Intel Xeon).", "r²SCAN single point, 4 runs: from 11 s (10 atoms, 1,440 k-points) to 50 s (60 atoms, 42 k-points, cell with vacuum) on 16 vCPUs, summing to 2.5 min.", "Together these used 2.7 vCPU-hours.", "These runs were for 3 cuts of its faces together."]}}